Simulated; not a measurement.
{"formula": "U3Cu4Ge4", "space_group": "Immm", "property": "magnetic ground state among collinear orders", "method": {"name": "r²SCAN", "program": "dft", "known_error": "On compounds of Ce, Yb and the actinides in our tests, it told rightly whether a magnet has a net moment or is an antiferromagnet in 29 of 41, and gave moments to 30 of 43 that have no magnetic order."}, "notes": ["The moments are spins alone, and a site's is that within a sphere whose radius is about 0.4 of its atom's shortest bond.", "A label such as U1 counts that element's sites, in the structure's order.", "The values with spin–orbit coupling rest on a further run, with no atom moved and the spins started along c. All the others leave it out.", "A partly filled 5f shell has several states in r²SCAN, and a calculation can end in one that is up to 0.1 eV per atom above the lowest, with another gap and another ranking of the magnetic orders. In our tests, r²SCAN's volumes for metals with moments on uranium ran from 4% too small to 7% too large.", "The moments on uranium are the spins alone, without the orbital moment, which opposes the spin and is usually as large or larger. The real moments on uranium, and their order, may be quite different, and in many such metals they vanish.", "The fillings of the 5f orbitals in these states weren't compared, so some of the difference between them may not be a coupling of the spins.", "DFT can miss strong correlation in the 5f bands of uranium, so the real states at the Fermi level may be quite different.", "r²SCAN can give a metal moments that are too large, or that the real one lacks, and can choose the wrong order."], "caution": "Some of these results are doubtful; see the notes after them.", "structure": {"cell": {"a": 4.366, "b": 6.525, "c": 13.967}, "sites": [["U", "2a", 0, 0, 0], ["U", "4j", 0.5, 0, 0.3708], ["Cu", "8l", 0, 0.3113, 0.3313], ["Ge", "4h", 0, 0.1935, 0.5], ["Ge", "4i", 0, 0, 0.2149]], "relaxed_in": "r²SCAN", "starting_structure": "a calculated one from the Materials Project"}, "values": {"magnetic_order": "antiferromagnetic", "kind_of_order_is_decided_in_this_method": true, "net_moment_μB_per_formula_unit": 0.0, "site_moments_μB": {"U1": [2.44, -2.44], "U2": [2.42, -2.42]}, "with_spin_orbit": {"sizes_of_spin_moments_μB": {"U": 2.25}}, "without_it_on_the_same_k_points": {"sizes_of_spin_moments_μB": {"U": 2.43}}, "list_of_orders": [{"order": "the ground state's order (spins opposed in none of the U2–U2 pairs at 3.63 Å, none of the U1–U2 pairs at 3.76 Å, all of the U1–U1 pairs at 4.35 Å and half of the U2–U2 pairs at 5.16 Å)", "energy_meV_per_magnetic_atom": -44}, {"order": "spins opposed in none of the U2–U2 pairs at 3.63 Å, none of the U1–U2 pairs at 3.76 Å, none of the U1–U1 pairs at 4.35 Å and all of the U2–U2 pairs at 5.16 Å", "energy_meV_per_magnetic_atom": -9.2}, {"order": "parallel spins", "energy_meV_per_magnetic_atom": 0}, {"order": "spins opposed in all of the U2–U2 pairs at 3.63 Å, half of the U1–U2 pairs at 3.76 Å, all of the U1–U1 pairs at 4.35 Å and half of the U2–U2 pairs at 5.16 Å", "energy_meV_per_magnetic_atom": 10.9}]}, "measured": ["The measured magnetic order is ferromagnetic, down to 2 K, by ac magnetic susceptibility, on a single crystal (Gorbunov et al., Physical Review B, 2022).", "The measured net moment is 5.1 μB per formula unit, along a, on a single crystal (quoted by Gorbunov et al., Physical Review B, 2022). In U the orbital moment opposes the spin and is often the larger, so the measured moment can't be compared with a calculated spin, and any nearness of the two is chance. In this crystal's measurements, a should be the shortest and c the longest. They haven't been renamed to suit the calculated cell, which may name its axes otherwise, as may the papers.", "A real order can be non-collinear, or repeat over a longer distance than any of the few arrangements that are calculated.", "A measured moment includes the orbital part, which a calculation without spin–orbit coupling leaves out.", "Measured: net moment 0.464 μB/atom (along a, on a single crystal)."], "ground_state": {"method": "r²SCAN", "program": "dft", "energy_above_hull_meV_per_atom": 0}, "notes_on_the_results": {"notes": ["By their coarse meshes of k-points, the list's energies can be several meV off.", "Spins are parallel out to 3.73 Å, and opposed in all of the U1–U1 pairs at 4.37 Å and in all of the U2–U2 pairs at 4.37 Å.", "This is the lowest state found from 13 collinear starts. The list's distances and energies, per U, are from rougher runs with fewer k-points, on the structure to which parallel spins first relaxed. With the two compared states relaxed and with the full k-points, this state lies 36 meV per U below parallel spins. The list leaves out further states, from +2.4 up.", "In its magnetic order, a distortion strains the crystal by up to 0.3%, which is averaged out in the structure that is given."]}}